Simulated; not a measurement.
{"formula": "NaOsCl6", "space_group": "R-3", "property": "relaxed structure and formation energy", "method": {"name": "r²SCAN+rVV10", "program": "dft"}, "notes": ["A learned potential took the relaxation's first steps, and DFT finished it. No distortion of lower symmetry was looked for, except any that an order of spins or orbitals brings, so the crystal may be unstable against one.", "The values with spin–orbit coupling rest on a further run, with no atom moved and the spins started along c. All the others leave it out.", "The hull is built from a list of measured and predicted phases of these elements, in the same method. Most of those were relaxed by a learned potential and then loosely by DFT, which in a few left the potential's cell as it was.", "In our tests the cohesive energies of 22 transition metals missed by 0.4 eV per atom on average, and a compound carries its elements' errors in proportion.", "The formation energy is relative to bcc Na, hcp Os and Cl₂ molecules.", "Its gap is called direct or indirect in the zone of the magnetic cell, which is twice as large as the crystal's primitive cell and folds its bands.", "Without a U, the gap in r²SCAN+rVV10 of a compound with moments on an open d shell can be several times too narrow.", "With spin–orbit coupling a gap in r²SCAN+rVV10 is usually too narrow, so it needn't be nearer the real one than the gap without.", "The magnetic orders were compared without spin–orbit coupling, which is strong on Os, and can change which is lowest.", "r²SCAN+rVV10 can choose the wrong magnetic order, or give one to a crystal that really has none."], "values": {"formation_energy_eV_per_atom": -1.045, "energy_above_hull_meV_per_atom": 15, "cohesive_energy_eV_per_atom": 3.25, "band_gap_eV": 1.06, "gap_is_direct": false, "least_direct_gap_eV": 1.14, "density_g_per_cm3": 3.65, "volume_Å3_per_atom": 24.2, "magnetic_order": "antiferromagnetic", "kind_of_order_is_decided_in_this_method": true, "net_moment_μB_per_formula_unit": 0.0, "formation_energy_with_spin_orbit_eV_per_atom": -1.047, "band_gap_with_spin_orbit_eV": 0.93, "dimensions_of_bonding": 3, "is_polar": false, "nearest_neighbours_Å": {"Os–Cl": 2.31, "Na–Cl": 2.8}, "neighbours": {"Na": "6 Cl at 2.80 Å [NaCl₆ octahedron]", "Os": "6 Cl at 2.31 Å [OsCl₆ octahedron]", "Cl": "1 Os at 2.31 Å and 1 Na at 2.80 Å"}, "lowest_mixture_of_other_formulas": [{"formula": "OsCl5", "space_group": "P-1", "share_of_atoms": 0.75, "formation_energy_eV_per_atom": -0.674, "structure_is_from": "OQMD"}, {"formula": "NaCl", "space_group": "Fm-3m", "share_of_atoms": 0.25, "formation_energy_eV_per_atom": -2.147, "structure_is_from": "the Materials Project"}], "energy_above_that_mixture_meV_per_atom": -3}, "structure": {"cell": {"a": 6.222, "c": 17.326}, "sites": [["Na", "3a", 0, 0, 0], ["Os", "3b", 0, 0, 0.5], ["Cl", "18f", 0.0315, 0.3182, 0.4237]], "relaxed_in": "r²SCAN+rVV10", "before_relaxation": {"source": "a calculated one, made by putting other elements into a structure from the Materials Project or the Crystallography Open Database and relaxing it with the learned potential PET-OMat", "space_group": "R-3", "cell": {"a": 6.564, "c": 17.652}, "sites": [["Na", "3a", 0, 0, 0], ["Os", "3b", 0, 0, 0.5], ["Cl", "18f", 0.0206, 0.2997, 0.4245]]}}, "notes_on_the_results": {"notes": ["Through its 6 Cl, Na shares corners with 6 Os. Through its 6 Cl, Os shares corners with 6 Na.", "The crystal lies 15 meV per atom above another structure of this formula, one from OQMD in space group P4_2/m. That structure has a formation energy of −1.060 eV per atom and 24.9 Å³ per atom, and is listed with 16 atoms in its primitive cell. On its own mesh of k-points, that structure's gap is 1.3 eV in r²SCAN+rVV10 (a full calculation may find another magnetic order, and a gap that differs by about 1 eV)."], "on_the_method": {"known_error": "On compounds with a large volume per atom in our tests, it missed measured formation enthalpies by 0.06 eV per atom and volumes by 1.7% on average. Its competing phases and elements may have used any of our builds. Put on one zero, their energies agreed within 0.13 meV per atom in nine of ten, but about one magnetic run in fifty ended in another state."}}, "run_times": {"relaxation_and_ground_state": ["r²SCAN+rVV10 single point, 5 runs (8 atoms): from 6 s (4×4×4 k-mesh, spin-polarised) to 24 s (6×6×6 k-mesh, spin-polarised) on 4 vCPUs, summing to 58 s.", "r²SCAN+rVV10 single point, 5 runs (16 atoms, spin-polarised): from 9 s (50 k-points, light settings) to 17 s (64 k-points, light settings) on 16 vCPUs (Intel Xeon), summing to 63 s.", "r²SCAN+rVV10 relaxation (8 atoms, 100 k-points, spin-polarised, 5 steps): 49 s on 4 vCPUs (AMD EPYC 7R43).", "r²SCAN+rVV10 single point with band energies, 2 runs (16 atoms, 96 k-points, spin-polarised): 24 s (bands at 108 k-points) and 34 s (bands at 96 k-points) on 16 vCPUs (AMD EPYC).", "r²SCAN+rVV10 single point with band energies (16 atoms, 18 k-points, bands at 12 k-points, spin-polarised): 12 s on 4 vCPUs (AMD EPYC 9R45).", "r²SCAN+rVV10+SOC single point with band energies, 2 runs (16 atoms, 18 k-points): 10 s (bands at 12 k-points) and 25 s (with a search for the band edges over many further k-points) on 16 vCPUs (AMD EPYC).", "Together these used 50 vCPU-minutes."]}}